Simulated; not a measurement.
{"formula": "SrY2GeN4", "space_group": "Cmcm", "property": "Seebeck coefficient against doping and temperature", "of": {"carriers": "holes"}, "method": {"name": "Boltzmann equation at a constant relaxation time, on HSE06's bands with spin–orbit coupling, as our own script fitted them to its levels and r²SCAN's", "program": "The DFT code and BoltzTraP2 26.3.1", "known_error": "In our only tests with gaps over 1 eV in r²SCAN, on three oxides and TiCoSb, whose gaps reach 2.2 eV, it fell short of all 14 measured coefficients, typically by a third. Our checks add no k-points between the lines that a note describes, so a value can occasionally be off by several times what they show, above all where many bands cross near an edge, as in a supercell."}, "notes": ["Each mass is that of one parabolic band with as many holes and the same conductivity or Seebeck coefficient.", "The values without an axis are for grains of all orientations side by side.", "While one sign of carrier conducts, the coefficient depends on how the relaxation time changes with energy, and not on its length. The second set of values has scattering in proportion to the density of states, which in doped crystals missed measurements by more, nearly always falling short, and sometimes had the wrong sign.", "Doping only moves the Fermi level in the static crystal's bands, which is crude at 10²¹ per cm³. Phonon drag and polarons are left out, and whether the crystal can be so doped or so heated isn't calculated.", "The remaining notes are on the crystal's structure and ground state.", "The gap in r²SCAN is typically 20 to 30% too narrow, by our tests."], "caution": "Some of these results are doubtful; see the notes after them.", "structure": {"cell": {"a": 3.396, "b": 11.894, "c": 11.767}, "sites": [["Sr", "4c", 0, 0.095, 0.25], ["Y", "8f", 0, 0.3698, 0.0391], ["Ge", "4c", 0, 0.8237, 0.25], ["N", "4a", 0, 0, 0], ["N", "4c", 0, 0.4149, 0.25], ["N", "8f", 0, 0.2606, 0.621]], "relaxed_in": "r²SCAN", "starting_structure": "a calculated one from the Alexandria database"}, "values": {"net_doping_per_cm3": [1e+18, 1e+19, 1e+20, 1e+21], "seebeck_coefficient_microvolt_per_K": {"300 K": [545, 351, 195, 104], "600 K": [707, 510, 319, 150], "900 K": [770, 572, 375, 188]}, "seebeck_coefficient_with_scattering_by_density_of_states_microvolt_per_K": {"300 K": [457, 261, 81, 54], "600 K": [581, 383, 195, 77], "900 K": [662, 464, 271, 108]}, "seebeck_coefficient_by_axis_microvolt_per_K": {"a": {"300 K": [653, 460, 296, 120], "600 K": [761, 562, 364, 161], "900 K": [790, 591, 393, 192]}, "b": {"300 K": [499, 303, 126, 49], "600 K": [630, 433, 245, 120], "900 K": [729, 531, 338, 182]}, "c": {"300 K": [510, 315, 142, 54], "600 K": [641, 443, 254, 112], "900 K": [727, 529, 335, 170]}}, "conductivity_over_relaxation_time_1e18_per_ohm_m_s": {"300 K": [0.026, 0.26, 2.4, 20], "600 K": [0.021, 0.21, 2.0, 18], "900 K": [0.017, 0.17, 1.6, 15]}, "conductivity_over_relaxation_time_by_axis_1e18_per_ohm_m_s": {"a": {"300 K": [0.022, 0.22, 2.8, 45], "600 K": [0.035, 0.35, 3.7, 39], "900 K": [0.034, 0.34, 3.4, 33]}, "b": {"300 K": [0.034, 0.33, 2.6, 7.5], "600 K": [0.015, 0.15, 1.3, 7.2], "900 K": [0.0091, 0.09, 0.86, 6.5]}, "c": {"300 K": [0.023, 0.23, 1.9, 6.9], "600 K": [0.011, 0.11, 1.0, 6.0], "900 K": [0.0071, 0.071, 0.68, 5.1]}}, "fermi_level_below_the_valence_band_top_eV": {"300 K": [-0.09, -0.03, 0.05, 0.15], "600 K": [-0.27, -0.15, -0.02, 0.13], "900 K": [-0.48, -0.3, -0.12, 0.08]}, "conductivity_mass_in_electron_masses": {"300 K": [1.1, 1.1, 1.2, 1.4], "600 K": [1.4, 1.4, 1.4, 1.6], "900 K": [1.7, 1.7, 1.7, 1.9]}, "seebeck_mass_in_electron_masses": {"300 K": [1.5, 1.5, 2.0, 3.8], "600 K": [2.6, 2.6, 2.8, 3.0], "900 K": [2.8, 2.8, 2.9, 2.9]}, "highest_power_factor_over_relaxation_time_1e10_W_per_m_K2_s": {"300 K": 22, "600 K": 40, "900 K": 52}, "doping_at_that_power_factor_per_cm3": {"300 K": 8e+20, "600 K": 9e+20, "900 K": 1e+21}, "seebeck_coefficient_at_that_power_factor_microvolt_per_K": {"300 K": 117, "600 K": 161, "900 K": 188}, "gap_of_these_bands_eV": 2.11}, "ground_state": {"method": "r²SCAN", "program": "dft", "energy_above_hull_meV_per_atom": 68, "magnetic_order": "none"}, "notes_on_the_results": {"notes": ["The bands are r²SCAN's, corrected by a fit to HSE06's own levels at 39 k-points. Near the edges the fit misses a point that is left out of it by about 6 meV, on average.", "The bands have a gap of 2.11 eV, against a gap of 1.45 eV in r²SCAN with spin–orbit coupling.", "Within 0.3 eV of their top, the valence bands have maxima at Γ (one valley), at the zone-boundary point k = (0, 1, 0) (one valley, 0.10 eV lower), at the zone-boundary point k = (0, 0, 0.5) (one valley, 0.14 eV lower) and at Γ (one valley, 0.14 eV lower). Here k is in the reciprocal axes of the conventional cell. Valleys with a barrier of under 15 meV between them count as one. Where two bands cross, the interpolation can make the crossing look like a valley.", "The sums count the calculated bands' states within 1.2 eV of the band edges, with BoltzTraP2's limit on the Fermi function's argument (fd._FD_XMAX) set to 60. For the second set, our script finds the mean squared velocity at each energy in bins of 0.005 meV, on up to eight randomly shifted k-meshes.", "BoltzTraP2 interpolated the bands from 657 k-points that symmetry leaves distinct, and misses further points near the edges by about 1 meV. The crystal's lattice planes lie up to 11.8 Å apart, so each k-point near a band edge was put on a line of 16 across the zone, at right angles to those planes. As a check, the sums were repeated with lines of half as many, and with a Fourier series that is smoother from one line to the next, each time with other random shifts. That changes the given tables of Seebeck coefficients and conductivities by 4% or less, with a coefficient's size taken as at least 86 μV/K and at most 500.", "The highest power factor is sought among the dopings of 10¹⁷ to 10²¹ per cm³ that give the coefficient the carriers' own sign, and leave the Fermi level within 0.5 eV of the gap. At 900 K it is still rising at one of those limits."]}, "run_times": {"this_property": ["r²SCAN+SOC single point with band energies, 6 runs (16 atoms, 48 k-points): from 9 s (bands at 4 k-points) to 44 s (bands at 75 k-points) on 16 vCPUs (Intel Xeon), summing to 2.6 min.", "Gaussian-process model of a hybrid's correction to the bands, 3 runs: 1 to 2 s each on 4 vCPUs (AMD EPYC), summing to 5 s.", "HSE06+SOC single point with band energies, 2 runs (16 atoms, 20 k-points, light settings): 95 s (bands at 12 k-points) and 2.1 min (bands at 18 k-points) on 16 vCPUs (Intel Xeon).", "r²SCAN+SOC single point with band energies, 5 runs (16 atoms, 48 k-points, bands at 100 k-points): 29 s to 1.8 min each on 16 vCPUs (Intel Xeon), summing to 6.0 min.", "BoltzTraP2, band interpolation and Boltzmann transport, 3 runs (16 atoms, 13 bands): from 12 s (353 irreducible k-points) to 21 s (657 irreducible k-points) on 4 vCPUs (AMD EPYC), summing to 51 s.", "BoltzTraP2, band interpolation and search for valleys (16 atoms, 13 bands, 163 irreducible k-points): 3 s on 4 vCPUs (AMD EPYC).", "Together these used 3.4 vCPU-hours."]}}